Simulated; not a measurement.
{"step": "Rh(acac)(CO)2* + O* → Rh(CO)2* + CH3C(O)2CHC(CH3)O*", "abbreviations": {"acac": "acetylacetonate, C5H7O2"}, "face": "Rh(211)", "about": "Part of a network of reactions for the thermal atomic layer deposition of Rh on itself. The slab was cut from the crystal at rev-vdW-DF2's lattice (a = 3.811 Å), and is 8.4 Å thick, with its lowest 50% of atoms held. It has (111) terraces three atoms wide, between (100) steps. In rev-vdW-DF2's tests of this slab with Cl, CO and an adatom, a finer k-mesh than the energies' moved an energy of adsorption by up to 0.02 eV (1.3%), a wider cell (where the site was the same) by 0.006 eV (0.4%), and more held layers by 0.03 eV (1.7%), where the percentages are of those energies' mean size. The clean slab has no moment in rev-vdW-DF2, but r²SCAN+rVV10 has a magnetic state that is 2 meV an atom lower, which isn't used.", "method": "Plane-wave PAW DFT in our DFT code. rev-vdW-DF2 made the structures and vibrations, from starts that learned potentials proposed, and r²SCAN+rVV10, optB88-vdW and RPBE are single points on those structures. optB88-vdW is close kin to rev-vdW-DF2, so their agreement shows little, and RPBE has no dispersion, so it binds large fragments too weakly. A star marks what is adsorbed. Each fragment is alone in its cell on a clean face, where a film that grows is crowded and rough. Energies are electronic, with no zero-point energy unless they say so. The slab is Rh120, with its lowest 60 atoms held, in a cell of 1.78 nm² by 25 Å, with a dipole correction. Its k-mesh is 2×2 shifted for structures and 2×2 shifted for energies, which are extrapolated from a Gaussian smearing of 0.2 eV. Each energy had a search for lower electronic states. rev-vdW-DF2's also tested for a magnet, and the other methods have spin only where it found one. Wavenumbers are with the slab held still, so by the reduced mass the stretch of a bond to one of its atoms is too low, by up to about half where that atom is much the lighter. Reactants and products are each at their lowest found, and apart, from runs that aren't among those timed here. For a metal complex that any cycle doses, a whole silane, H2, O2, O3 and N2O, that is only among the forms in which it lands from the gas. Atoms count as bonded within 1.22 times the sum of their covalent radii plus 0.1 Å, and hollows of different stacking aren't told apart.", "search": "The learned potential PET-MAD began 64 scans, and refined the lowest, which it also tried at 24 other places. Another learned potential climbed from 32 copies of the lowest tops. DFT tried 2 of the lowest paths, and a lower one may exist. Moves between sites and conformers are taken to be faster than the step. One calculator jumped between all these structures, which is the likely cause of any warning on its trajectory's energy.", "known_errors": ["Against 15 barriers of small molecules on Ru, Rh, Ir and NiAl, derived from measurements (three are those of functionals that match molecular beams, one of them RPBE), the mean absolute error was 0.41 eV (46% of the mean size) in rev-vdW-DF2, 0.50 (55%) in r²SCAN+rVV10, 0.35 (39%) in optB88-vdW and 0.16 (18%) in RPBE. On average rev-vdW-DF2 put the 7 from the gas 0.56 eV (77%) too low, the 5 splittings on the surface 0.29 eV (31%) too low and the 3 recombinations 0.28 eV (22%) too high. In rev-vdW-DF2, 29 differences between them of over 0.2 eV (0.87 on average) were 58% off, and 86% had the right sign. So rev-vdW-DF2 missed our pass mark (0.2 eV and 25%, with differences under 50% off and 85% right in sign). RPBE met it. Trends between faces are barely tested. No measured case had a halogen, a precursor or a large ligand, or was on Mo or a silicide.", "In all 26 whole reactions that were checked against tabulated enthalpies (of metal halides, carbonyls and RuO₄), all four methods put the way from the gaseous precursor to the film too far uphill, by a mean 1.6 to 1.9 eV a molecule (47% to 57% of the mean size). Their spread doesn't show this error, and how it's shared among the steps is unknown.", "A random 162 steps were searched again on PET-MAD alone, about three times as hard and from another seed. In rev-vdW-DF2 its top was over 0.1 eV lower (about 14% of a typical barrier) in 24, and that much higher in 11. Only 10 of the lower ones were converged saddles that lead to the products, and those were at most 0.5 eV lower.", "As a test of the program alone, VASP made r²SCAN+rVV10 single points on the same structures for 1099 steps of smaller fragments without spin. Its barriers differed from our DFT code's by a mean 0.004 eV (0.6% of their mean size), and by at most 0.03."], "outcome": "The top is a saddle that was converged on DFT's forces, with a negative curvature along its mode. DFT relaxations from its two sides gave the structures before and after it. Those could stop at 0.05 eV/Å, so either may be a shelf and no true minimum.", "top_above_the_reactants_eV": {"rev-vdW-DF2": 1.96, "r²SCAN+rVV10": 1.96, "optB88-vdW": 1.96, "RPBE": 2.12, "range": "0.16 eV, 8% of their mean size (0.00 eV without RPBE)"}, "reaction_energy_eV": {"rev-vdW-DF2": 0.53, "r²SCAN+rVV10": 0.29, "optB88-vdW": 0.67, "RPBE": 1.18, "range": "0.89 eV, 133% of their mean size (0.38 eV without RPBE)", "signs": "agree"}, "rates": {"about": "By transition-state theory, at kT/h over the highest in free energy of the top and the two sides, with no tunnelling, diffusion or count of equivalent paths. Where two fragments meet, a constant is per site, and is to be multiplied by both coverages. The adsorbate's atoms vibrate harmonically on a rigid slab, with imaginary modes and those under 50 cm⁻¹ raised to that, which understates the entropy of what is loosely bound.", "°C": [200, 300, 400], "forward": {"rev-vdW-DF2_zero_point_change_to_the_top_eV": 0.02, "rev-vdW-DF2_prefactor_over_the_top_at_300_°C_per_s": "3.4e+11", "log10_rate_constant_per_s": {"rev-vdW-DF2": [-9.5, -5.9, -3.3], "r²SCAN+rVV10": [-9.6, -5.9, -3.4], "optB88-vdW": [-9.5, -5.9, -3.3], "RPBE": [-11.3, -7.3, -4.5], "range": [1.8, 1.4, 1.2], "range_without_RPBE": [0.1, 0.0, 0.1]}}, "backward": {"rev-vdW-DF2_zero_point_change_to_the_top_eV": 0.0, "rev-vdW-DF2_prefactor_over_the_top_at_300_°C_per_s": "3.2e+13", "log10_rate_constant_per_s": {"rev-vdW-DF2": [-1.7, 1.0, 2.9], "r²SCAN+rVV10": [-4.3, -1.2, 1.0], "optB88-vdW": [-0.2, 2.2, 3.9], "RPBE": [3.5, 5.3, 6.6], "range": [7.8, 6.5, 5.6], "range_without_RPBE": [4.1, 3.4, 2.9]}}}, "in_rev-vdW-DF2": {"apart": {"Rh(acac)(CO)2*": "Rh to 5 Rh; C to 1 Rh (×4); O to 1 Rh", "O*": "O to 2 Rh", "Rh(CO)2*": "Rh to 5 Rh; C to 2 Rh; C to 1 Rh", "CH3C(O)2CHC(CH3)O*": "C to 1 Rh (×2); O to 2 Rh (×3)"}, "along_the_path": {"before": {"eV_against_the_top_on_the_structures_mesh": -1.2, "parting_Rh1–O15_Å": 2.2, "forming_C6–O20_Å": 2.77, "bonded": "Rh to 5 Rh; O to 1 Rh; C to 1 Rh (×3); O to 3 Rh"}, "top": {"eV_against_the_top_on_the_structures_mesh": 0.0, "parting_Rh1–O15_Å": 2.76, "forming_C6–O20_Å": 1.54, "bonded": "Rh to 3 Rh; O to 1 Rh (×2); C to 1 Rh (×3); O to 2 Rh"}, "after": {"eV_against_the_top_on_the_structures_mesh": -0.35, "parting_Rh1–O15_Å": 3.82, "forming_C6–O20_Å": 1.54, "bonded": "Rh to 5 Rh; O to 1 Rh (×2); C to 1 Rh (×2); C to 2 Rh; O to 2 Rh"}}, "at_the_top": {"bonds_to_the_slab_Å": {"Rh1–Rh(s)": [2.5, 2.69, 2.69], "O7–Rh(s)": [2.03], "C8–Rh(s)": [2.15], "O15–Rh(s)": [2.15], "C16–Rh(s)": [1.95], "C18–Rh(s)": [1.99], "O20–Rh(s)": [2.07, 2.09]}, "own_bonds_Å": {"C2–C6": 1.52, "C6–O7": 1.35, "C6–C8": 1.55, "C8–C10": 1.43, "C10–C11": 1.5, "C10–O15": 1.28, "Rh1–C16": 2.01, "C16–O17": 1.18, "Rh1–C18": 2.0, "C18–O19": 1.18, "C6–O20": 1.54}, "bader_charge_e": -1.35, "bader_charges_e": {"Rh1": 0.28, "C2": 0.04, "C6": 0.93, "O7": -0.99, "C8": -0.13, "C10": 0.77, "C11": 0.01, "O15": -1.07, "C16": 0.8, "O17": -1.09, "C18": 0.78, "O19": -1.07, "O20": -0.83}, "work_function_eV": {"clean": 5.14, "with_it": 5.05}, "d_band_centre_of_the_bonded_atoms_when_clean_eV": -1.74, "largest_move_of_a_slab_atom_Å": 0.22, "wavenumbers_cm-1": "48i 36 53 67 78 89 115 124 125 135 173 196 203 209 214 248 258 318 333 346 360 382 383 388 398 417 450 459 505 542 557 606 653 805 878 913 955 988 993 1016 1108 1143 1195 1330 1340 1356 1401 1404 1422 1428 1431 1777 1792 2889 2958 2982 3035 3040 3044 3050", "structure_Å": "Rh1 0.00 0.00 0.94; C2 -3.36 -4.58 3.49; H3 -3.30 -5.65 3.69; H4 -4.42 -4.29 3.38; H5 -2.93 -4.02 4.33; C6 -2.63 -4.23 2.21; O7 -2.80 -2.93 1.89; C8 -1.17 -4.74 2.16; H9 -0.99 -5.64 2.75; C10 -0.07 -3.83 2.07; C11 1.27 -4.16 2.66; H12 1.52 -3.40 3.41; H13 2.04 -4.10 1.87; H14 1.29 -5.15 3.12; O15 -0.17 -2.70 1.48; C16 1.90 -0.52 1.36; O17 2.36 -0.78 2.42; C18 -1.63 0.86 1.71; O19 -1.85 1.36 2.76; O20 -3.22 -5.12 1.11; Rh(s) -0.28 0.57 -1.48; Rh(s) 2.21 -0.36 -0.56; Rh(s) -2.55 0.17 0.09; Rh(s) -1.85 -2.45 0.17; Rh(s) -1.40 -5.27 0.09; Rh(s) -3.82 -4.27 -0.69"}}, "notes": ["Whatever has over nine atoms other than H is in a wider cell than the rest. Each energy is taken against its own cell's clean slab."], "run_times": ["a search for a fragment's poses with the learned potential PET-MAD (139 atoms): 3,002 s on 16 vCPUs (Intel Xeon).", "a search for a step's saddles with the learned potential PET-MAD (140 atoms): 9,192 s on 16 vCPUs (Intel Xeon).", "rev-vdW-DF2 search for a saddle and its ends in our DFT code, with the learned potential PET-MAD choosing the steps (140 atoms): 4,846 s on 16 vCPUs (Intel Xeon).", "rev-vdW-DF2 relaxation of a slab in our DFT code (120 atoms): 124 s on 16 vCPUs (AMD EPYC).", "rev-vdW-DF2 single point on a slab in our DFT code, with a search for lower electronic states, 3 runs (120 to 140 atoms): 351 to 678 s each on 16 vCPUs (AMD EPYC, Intel Xeon).", "r²SCAN+rVV10 single point on a slab in our DFT code, with a search for lower electronic states, 2 runs (120 to 140 atoms): 295 to 308 s each on 16 vCPUs (AMD EPYC).", "optB88-vdW single point on a slab in our DFT code, with a search for lower electronic states, 2 runs (120 to 140 atoms): 85 to 225 s each on 16 vCPUs (AMD EPYC, Intel Xeon).", "RPBE single point on a slab in our DFT code, with a search for lower electronic states, 2 runs (120 to 140 atoms): 98 to 174 s each on 16 vCPUs (AMD EPYC, Intel Xeon).", "searches for saddles and their ends with a learned potential, and not DFT (140 atoms): 38 s on one shared H100.", "rev-vdW-DF2 force constants of an adsorbate by finite differences in our DFT code, 4 runs (140 atoms): 1,868 to 5,651 s each on 16 vCPUs (AMD EPYC, Intel Xeon)."]}